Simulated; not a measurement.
{"formula": "BaSmFe2O5", "space_group": "P4/mmm", "property": "refractive index and optical absorption", "method": {"name": "r²SCAN+U by independent particles, moved to HSE06's gap, without excitons, local fields, phonons or spin–orbit coupling", "program": "our DFT code", "known_error": "We have no test on magnets or with 4f electrons held in the core, and in our tests on 54 other crystals with direct gaps over 1.2 eV, it missed the refractive index measured below the gap by 3% on average."}, "notes": ["In a magnet one shift for all transitions is crude, and those within an ion's own shell, which colour many such crystals, are missing. The 4f electrons of Sm are held in the core, so every transition from or to them is missing, and the real crystal can absorb light below these onsets.", "The onsets share the error of HSE06's gap. In our tests on 44 magnetic insulators of 3d metals, HSE06 missed the measured gap, mostly an edge of absorption, by 0.7 eV on average, and was usually too wide.", "The remaining notes are on the crystal's structure and ground state.", "Sm is calculated as trivalent, with its 4f electrons held in the core, so their moment and levels are left out. Its PAW file is pslibrary's, regenerated with an added f projector that was set by agreement with VASP.", "Sm's empty 4f level may really lie below the conduction band, and narrow the gap.", "In our tests on oxides, the gap in r²SCAN with a U missed measured ones by 0.5 eV on average, and was about as often too wide as too narrow.", "r²SCAN+U can choose the wrong magnetic order, or give one to a crystal that really has none."], "caution": "The crystal's structure or ground state is in some doubt; see the notes after the results.", "values": {"refractive_index_at_long_wavelengths": 2.56, "electronic_permittivity": 6.76, "refractive_index_at_589_nm": 1.86, "refractive_index_at_589_nm_by_polarisation": {"across c": 2.35, "along c": 0.88}, "birefringence_at_long_wavelengths": 0.939, "birefringence_at_589_nm": 1.47, "abbe_number": null, "onset_of_direct_absorption_at_1_per_μm_eV": 1.65, "onset_above_band_gap_eV": 0.08, "onset_of_direct_absorption_at_10_per_μm_eV": 1.66, "direct_absorption_at_589_nm_per_μm": 28, "efficiency_of_an_ideal_solar_cell_0.5_μm_thick_by_direct_absorption_percent": 27.3}, "structure": {"cell": {"a": 3.957, "c": 7.528}, "sites": [["Ba", "1a", 0, 0, 0], ["Sm", "1b", 0, 0, 0.5], ["Fe", "2h", 0.5, 0.5, 0.268], ["O", "1c", 0.5, 0.5, 0], ["O", "4i", 0, 0.5, 0.3057]], "relaxed_in": "r²SCAN+U (U = 2.5 eV on Fe)", "starting_structure": "a calculated one from the Open Quantum Materials Database"}, "ground_state": {"method": "r²SCAN+U", "program": "our DFT code", "energy_above_hull_meV_per_atom": 24, "magnetic_order_without_4f_moments": "antiferromagnetic"}, "notes_on_the_results": {"notes": ["Every transition is moved up by 0.62 eV, which makes the least direct gap 1.65 eV, as in HSE06. The band gap in HSE06 is 1.56 eV, and without phonons nothing is absorbed between the two.", "The transition across r²SCAN+U's least direct gap is weak: its Kane energy 2|p|²/m is 0.91 eV, as a mean over polarisations (0.00 across c and 2.7 along c). No transition at that point up to 3.0 eV higher has a mean Kane energy of 1 eV. But absorption is strong just above that gap, so the transition across the least direct gap doesn't describe the edge.", "Some polarisation reaches 1 per μm at 1.65 eV, and at 1.75 eV all of them do, a spread of 0.10 eV. By axis, it is first reached at 1.75 eV across c and 1.65 eV along c.", "Up to 9 eV, the mean ε₂, smoothed, has peaks of 16 at 1.8 eV, 0.50 at 3.4 eV and 7.5 at 5.2 eV.", "Light of 589 nm lies above the direct gap, so the index there is the real part of a complex one, which we haven't tested and which can change fast with the wavelength. The mean index doesn't rise from 656 nm to 486, where it is 2.60 and 1.46, so it has no Abbe number.", "The mean indices, the absorption, its onsets and the efficiency are from n and k averaged over the three principal polarisations, whose permittivities are the eigenvalues of the complex tensor. The electronic permittivity is the mean of those eigenvalues in the static limit, and so needn't be the mean index squared. At 589 nm the three polarisations have indices of 0.88, 2.35 and 2.35, and coefficients 4πk/λ of 84, 0.48 and 0.48 per μm. Where the polarisations differ much, a real film or powder can be far from their mean, depending on its grains' size and orientation. For the first polarisation, ε₁ is negative, and a flat face would reflect 81% of the light, so the coefficient says how fast light dies away inside the crystal, and not how much of a beam is absorbed. Strong transitions at lower photon energies push at least one polarisation's ε₁ near or below zero there. Local fields and those transitions' lifetimes would move and weaken that resonance, so the values at this wavelength are only rough.", "Sunlight (AM1.5G) offers 26.8 mA/cm² above the band gap of 1.56 eV, of which a film 500 nm thick on a mirror, with no reflection at its front, absorbs 23.5 by direct transitions. With only the radiative loss of a perfect absorber with that gap, a film's efficiency would be 27.3%.", "The remaining notes are on the crystal's structure and ground state.", "The crystal's relaxation began in space group Pmmm with 9 atoms in the primitive cell, and ended within 0.03 Å of the higher symmetry of space group P4/mmm.", "Another structure of this formula, one built by analogy with a form of BaDyFe₂O₅, in space group Pmma, lies 16 meV per atom below the crystal.", "The lowest calculated mixture of competing phases rests on the fitted energy of Fe, with which that metal's compounds are usually off by 0.1 eV for each of its atoms, and seldom by over 0.3. Alloys and other metal-rich compounds of Fe are left out in r²SCAN+U, and one of them might lower the mixture."]}, "run_times": {"this_property": ["Our DFT code, HSE06 single point with band energies (18 atoms, 32 k-points, bands at 4 k-points, spin-polarised): 5.2 min on 16 vCPUs (Intel Xeon).", "Our DFT code, r²SCAN+U single point with independent-particle optics, 2 runs (18 atoms, 400 k-points, spin-polarised): 35 s (1 k-point for the optics, 64 empty bands) and 12 min (92 empty bands) on 16 vCPUs (AMD EPYC).", "Together these used 4.7 vCPU-hours."]}}